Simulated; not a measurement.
{"formula": "RbAg2SbCl6", "space_group": "R3", "property": "effective masses", "method": {"name": "r²SCAN+rVV10 without spin–orbit coupling or phonons, as the bare bands' conductivity masses, averaged over each edge's carriers at 300 K", "program": "The DFT code and BoltzTraP2 26.3.1", "known_error": "In our tests against HSE06 with spin–orbit coupling, r²SCAN's mean masses were 8% off for the electrons of 12 semiconductors and 13% off for the holes of nine, which were mostly too light."}, "notes": ["A carrier's mass is the harmonic mean over directions.", "The distance to the next band is the least at one k-point, among the states within 0.1 eV of the edge.", "Spin–orbit coupling on its heavy atoms can change the masses markedly.", "Coordinates of k are in the reciprocal axes of the conventional cell.", "The remaining notes are on the crystal's structure and ground state.", "r²SCAN+rVV10 puts Cu's and Ag's filled d levels too high, so such a compound's gap is typically 1 to 2 eV too narrow, and can close.", "With spin–orbit coupling a gap in r²SCAN+rVV10 is usually too narrow, so it needn't be nearer the real one than the gap without."], "structure": {"cell": {"a": 7.141, "c": 18.728}, "sites": [["Rb", "3a", 0, 0, 0], ["Ag", "3a", 0, 0, 0.2027], ["Ag", "3a", 0, 0, 0.7357], ["Sb", "3a", 0, 0, 0.5347], ["Cl", "9b", 0.0106, 0.3343, 0.7965], ["Cl", "9b", 0.1077, 0.7529, 0.2886]], "relaxed_in": "r²SCAN+rVV10", "starting_structure": "a calculated one from the Alexandria database"}, "values": {"electron_mass_mₑ": 1.5, "electron_masses_by_direction_mₑ": {"in the ab plane": 1.0, "along c": 12}, "electron_density_of_states_mass_mₑ": 2.3, "effective_density_of_conduction_states_at_300_K_per_cm3": 8.5e+19, "conduction_bottom_at": "zone-boundary point k = (0, 0, 1.5)", "distance_to_the_next_conduction_band_eV": 0.27, "hole_mass_mₑ": 1.8, "hole_masses_by_direction_mₑ": {"in the ab plane": 2.0, "along c": 1.5}, "hole_density_of_states_mass_mₑ": 7.2, "effective_density_of_valence_states_at_300_K_per_cm3": 4.9e+20, "valence_top_at": "zone-boundary point k = (0, 0.5, 1)", "distance_to_the_next_valence_band_eV": 0.0}, "ground_state": {"method": "r²SCAN+rVV10", "program": "dft", "energy_above_hull_meV_per_atom": 48, "magnetic_order": "none"}, "run_times": {"this_property": ["r²SCAN+rVV10 single point with band energies, 2 runs (10 atoms, 50 k-points): 11 s (bands at 3 k-points) and 21 s (bands at 40 k-points) on 4 vCPUs (Intel Xeon).", "r²SCAN+rVV10 single point with band energies, 4 runs (10 atoms, 50 k-points): from 17 s (bands at 320 k-points) to 35 s (bands at 266 k-points) on 16 vCPUs, summing to 94 s.", "BoltzTraP2, band interpolation and Boltzmann transport (10 atoms, 5 bands, 560 irreducible k-points): 26 s on 4 vCPUs (AMD EPYC).", "Together these used 29 vCPU-minutes."]}}